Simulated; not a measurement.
{"formula": "HfFe2P2", "space_group": "P2_1/m", "property": "relaxed structure and formation energy", "method": {"name": "r²SCAN", "program": "dft", "known_error": "On magnetic metals in our tests, it missed measured formation enthalpies by 0.08 eV per atom and volumes by 2% on average. Its competing phases and elements may have used any of our builds. Put on one zero, their energies agreed within 0.13 meV per atom in nine of ten, but about one magnetic run in fifty ended in another state."}, "notes": ["A learned potential took the relaxation's first steps, and DFT finished it. No distortion of lower symmetry was looked for, except any that an order of spins or orbitals brings, so the crystal may be unstable against one.", "The values with spin–orbit coupling rest on a further run, with no atom moved and the spins started along c. All the others leave it out.", "The hull is built from a list of measured and predicted phases of these elements, in the same method. Most of those were relaxed by a learned potential and then loosely by DFT, which in a few left the potential's cell as it was.", "In our tests the cohesive energies of 22 transition metals missed by 0.4 eV per atom on average, and a compound carries its elements' errors in proportion.", "The states at the Fermi level are averaged over about 0.1 eV.", "A label such as Fe1 counts that element's sites, in the structure's order.", "The formation energy is relative to hcp Hf, ferromagnetic bcc Fe and black P (measured enthalpies usually start from red P or else from white P, which lies higher).", "r²SCAN puts the magnetic metals Cr, Fe and Co too low in energy beside many of their compounds, so one that has been made can seem unstable, most of all where that element is among its competing phases. In our tests, the formation energies of CoSb, Co₂P, Zr₂Co, HfCo₂, FeGe, FeSi and Cr₃Si lay about 0.1 to 0.2 eV per atom above measured ones, but those of Pt's alloys with Cr or Fe (CrPt₃, FePt, FePt₃ and Fe₃Pt) lay about as far below.", "In square sheets of Fe in tetrahedra, r²SCAN gives moments that are too large, and often a gap. Real crystals with such sheets are mostly metals, with smaller moments or, as in FeSe and LiFeAs, no magnetic order.", "r²SCAN can give a metal moments that are too large, or that the real one lacks, and can choose the wrong order."], "caution": "Some of these results are doubtful; see the notes after them.", "values": {"formation_energy_eV_per_atom": -0.667, "energy_above_hull_meV_per_atom": 119, "cohesive_energy_eV_per_atom": 5.16, "band_gap_eV": 0.0, "states_at_fermi_level_per_eV_per_atom": 0.41, "unenhanced_sommerfeld_coefficient_mJ_per_K2_per_mol_of_atoms": 0.96, "density_g_per_cm3": 9.25, "volume_Å3_per_atom": 12.64, "magnetic_order": "antiferromagnetic", "kind_of_order_is_decided_in_this_method": false, "net_moment_μB_per_formula_unit": 0.0, "formation_energy_with_spin_orbit_eV_per_atom": -0.665, "band_gap_with_spin_orbit_eV": 0.0, "states_at_fermi_level_with_spin_orbit_per_eV_per_atom": 0.41, "dimensions_of_bonding": 3, "is_polar": false, "nearest_neighbours_Å": {"Fe–P": 2.08, "Hf–P": 2.63}, "neighbours": {"Hf": "7 P (1 at 2.63, 2 at 2.83 and 4 at 2.88 Å) and 9 Fe at 2.81 to 3.11 Å [2 more P at 3.28 to 3.37 Å]", "Fe1": "5 P at 2.08 to 2.22 Å, 2 Fe at 2.83 Å and 5 Hf (2 at 2.99, 2 at 3.09 and 1 at 3.11 Å)", "Fe2": "4 P (2 at 2.24, 1 at 2.30 and 1 at 2.31 Å), 4 Fe (2 at 2.71 and 2 at 2.73 Å) and 4 Hf (2 at 2.81, 1 at 2.82 and 1 at 2.87 Å) [FeP₄ tetrahedron, angles 106 to 116°]", "P1": "5 Fe at 2.22 to 2.31 Å and 4 Hf (2 at 2.83 and 2 at 2.88 Å)", "P2": "4 Fe (1 at 2.08, 1 at 2.16 and 2 at 2.18 Å), 2 P at 2.33 Å and 3 Hf (1 at 2.63 and 2 at 2.88 Å)"}, "shortest_distances_of_other_pairs_Å": {"Hf–Hf": 3.78}, "lowest_mixture_of_other_formulas": [{"formula": "HfFe5P3", "space_group": "P2_1/m", "share_of_atoms": 0.6, "formation_energy_eV_per_atom": -0.572, "structure_is_by_analogy": true}, {"formula": "HfP", "space_group": "P6_3/mmc", "share_of_atoms": 0.267, "formation_energy_eV_per_atom": -1.437, "structure_is_from": "the Materials Project"}, {"formula": "FeP", "space_group": "Pnma", "share_of_atoms": 0.133, "formation_energy_eV_per_atom": -0.45, "structure_is_from": "the Materials Project"}], "energy_above_that_mixture_meV_per_atom": 119}, "structure": {"cell": {"a": 3.91, "b": 3.78, "c": 8.575, "beta": 94.09}, "sites": [["Hf", "2e", 0.2225, 0.25, 0.2576], ["Fe", "2e", 0.3227, 0.25, 0.9013], ["Fe", "2e", 0.751, 0.25, 0.4989], ["P", "2e", 0.2713, 0.25, 0.6414], ["P", "2e", 0.8259, 0.25, 0.9966]], "relaxed_in": "r²SCAN", "before_relaxation": {"source": "a calculated one from the Alexandria database", "space_group": "P2_1/m", "cell": {"a": 3.949, "b": 3.78, "c": 8.605, "beta": 94.34}, "sites": [["Hf", "2e", 0.2187, 0.25, 0.2599], ["Fe", "2e", 0.3242, 0.25, 0.9037], ["Fe", "2e", 0.7509, 0.25, 0.4997], ["P", "2e", 0.2722, 0.25, 0.6417], ["P", "2e", 0.8273, 0.25, 0.9946]]}}, "notes_on_the_results": {"notes": ["Through its 7 P, Hf shares faces with 2 Hf and 3 Fe, edges with 4 Hf and 6 Fe, and corners with 4 Hf and 11 Fe. Through its 5 P, Fe1 shares faces with 3 Hf, edges with 2 Hf and 4 Fe, and corners with 3 Hf and 8 Fe (Fe–P–Fe 120 to 135°). Through its 4 P, Fe2 shares edges with 4 Hf and 4 Fe, and corners with 8 Hf and 8 Fe (Fe–P–Fe 115 to 123°).", "Another structure of this formula, one from OQMD in space group I4/mmm, lies 56 meV per atom below the crystal. That structure has a formation energy of −0.723 eV per atom and 12.4 Å³ per atom, and is listed with 5 atoms in its primitive cell. On its own mesh of k-points, that structure's gap is zero in r²SCAN.", "The magnetic order is undecided, since the lowest states are too close to rank with confidence."]}, "run_times": {"relaxation_and_ground_state": ["The learned potential PET-OMat, first guess at the structure, which DFT may not use (10 atoms): 11 s on 4 vCPUs (AMD EPYC).", "r²SCAN single point, 3 runs (10 atoms): from 24 s (72 k-points, spin-polarised) to 27 s (360 k-points, light settings) on 4 vCPUs (Intel Xeon), summing to 75 s.", "r²SCAN single point, 35 runs: from 8 s (10 atoms, 336 k-points, spin-polarised, light settings) to 2.1 min (20 atoms, 180 k-points, spin-polarised, light settings) on 16 vCPUs, summing to 25 min.", "r²SCAN relaxation, 10 runs: from 16 s (10 atoms, 294 k-points, spin-polarised, 5 steps) to 2.1 min (10 atoms, 720 k-points, spin-polarised, 6 steps) on 16 vCPUs, summing to 12 min.", "r²SCAN single point, 9 runs (spin-polarised, light settings): from 77 s (20 atoms, 180 k-points) to 6.8 min (20 atoms, 168 k-points) on 16 vCPUs (Intel Xeon), summing to 25 min.", "r²SCAN relaxation (10 atoms, 270 k-points, spin-polarised, 11 steps): 15 min on 16 vCPUs (Intel Xeon).", "r²SCAN single point with band energies (20 atoms, 360 k-points, bands at 274 k-points, spin-polarised): 60 s on 16 vCPUs (AMD EPYC).", "r²SCAN single point with density of states (20 atoms, 98 k-points, 784-point k-mesh for the density of states, spin-polarised): 66 s on 16 vCPUs (Intel Xeon).", "r²SCAN+SOC single point with density of states (20 atoms, 98 k-points, 784-point k-mesh for the density of states): 5.2 min on 16 vCPUs (Intel Xeon).", "Together these used 23 vCPU-hours."]}}